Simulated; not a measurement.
{"formula": "Ti3PdZn6", "space_group": "P2_1/m", "property": "orbital make-up of the electronic states", "method": {"name": "r²SCAN, with Löwdin's projections of the states", "program": "our DFT code", "known_error": "In our tests on 61 crystals, our DFT code and VASP agreed within 0.05 eV on a centre and 1 point on a share nine times in ten, but another choice of orbitals often changes a share by 10 to 60% of itself, and typically moves a centre by 0.1 eV, or by 0.3 for an early metal's d and 0.7 for a metal's p."}, "notes": ["Our DFT code projects the states on free atoms' orbitals, made orthogonal by Löwdin's method, and our own script averages over energy, so counts and shares are approximate.", "A shell's centre is the mean energy of the middle 80% of its filled states, over all its element's atoms, and its marks are the means around their 10% and 90% points. Its count includes its share of the bonds, so a formally empty shell has one too.", "In our tests against measurement (in arXiv:1505.05245 and arXiv:2007.11150), r²SCAN put the d states of Zn and Cd 1.6 to 3.2 eV too high.", "Energies are from the Fermi level, and states are counted down to −12 eV, or −17 for Ti 3d and Zn 3d. A shell may have gaps between its marks, so its centre is a mean and needn't be a level. Weight in a distant band can pull a mark far out, and the centre too.", "Densities of states are of both spins, and are converged to about 5%, except beside narrow peaks and in dips. Those at the Fermi level are averaged over about 0.1 eV, so beside a steep edge they take in its tail.", "The rest of the states lies in shells that aren't named, such as most elements' outer s, or in no orbital, as between the atoms. Most metals' empty p shells aren't projected on, so their neighbours' counts and shares take in part of that weight.", "The remaining notes are on the crystal's structure and ground state.", "r²SCAN can give a metal moments that are too large, or that the real one lacks, and can choose the wrong order."], "caution": "The crystal's structure or ground state is in some doubt; see the notes after the results.", "values": {"filled_shells": {"Ti 3d": {"electrons_per_atom": 3.3, "centre_eV": -1.48, "lower_mark_eV": -4.7, "upper_mark_eV": -0.3}, "Pd 4d": {"electrons_per_atom": 9.5, "centre_eV": -3.28, "lower_mark_eV": -5.2, "upper_mark_eV": -1.7}, "Zn 3d": {"electrons_per_atom": 9.9, "centre_eV": -7.45, "lower_mark_eV": -7.9, "upper_mark_eV": -7.0}}, "states_at_the_fermi_level_per_eV_per_atom": 0.47, "mean_states_per_eV_per_atom_in_ranges_from_the_fermi_level": {"−1.5 to 0 eV": 0.65, "−0.3 to 0 eV": 0.54, "0 to 0.3 eV": 0.49, "0 to 1.5 eV": 0.65}, "shares_at_the_fermi_level_percent": {"Ti 3d": 68, "Pd 4d": 5, "Zn 3d": 2, "the rest": 25}, "states_at_the_fermi_level_per_eV_per_atom_of_its_element": {"Ti 3d": 1.07, "Pd 4d": 0.21, "Zn 3d": 0.014}}, "structure": {"cell": {"a": 7.529, "b": 4.36, "c": 9.666, "beta": 110.82}, "sites": [["Ti", "2e", 0.0864, 0.25, 0.2299], ["Ti", "2e", 0.2892, 0.25, 0.0272], ["Ti", "2e", 0.6865, 0.25, 0.6385], ["Pd", "2e", 0.8848, 0.25, 0.438], ["Zn", "2e", 0.0963, 0.25, 0.7203], ["Zn", "2e", 0.288, 0.25, 0.5304], ["Zn", "2e", 0.4888, 0.25, 0.8329], ["Zn", "2e", 0.5046, 0.25, 0.3254], ["Zn", "2e", 0.6943, 0.25, 0.1401], ["Zn", "2e", 0.8988, 0.25, 0.9334]], "relaxed_in": "r²SCAN", "starting_structure": "a calculated one from the Alexandria database"}, "ground_state": {"method": "r²SCAN", "program": "our DFT code", "energy_above_hull_meV_per_atom": 105, "magnetic_order": "antiferromagnetic", "kind_of_order_is_decided_in_this_method": false}, "notes_on_the_results": {"notes": ["Within 1.5 eV of the Fermi level the density of states, per eV and atom and averaged over about 0.1 eV, is highest (0.99) at the upper end of that range. Within 1.5 eV of the Fermi level it is lowest (0.47) at +0.05 eV.", "The remaining notes are on the crystal's structure and ground state.", "The magnetic order is undecided, since the lowest states are too close to rank with confidence."]}, "run_times": {"this_property": ["Our DFT code, r²SCAN single point with density of states (40 atoms, 96 k-points, 525-point k-mesh for the density of states, spin-polarised): 18 min on 16 vCPUs (Intel Xeon)."]}}